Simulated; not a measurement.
{"formula": "RuRh5Al6", "space_group": "Immm", "property": "Mössbauer parameters", "of": {"nucleus": "99Ru"}, "method": {"name": "r²SCAN", "program": "dft", "known_error": "In our tests its isomer shifts missed 11 measured ones by 0.06 mm/s on average, of a range of 1.9."}, "notes": ["The parameters are for atoms at rest. Velocities are for the γ ray of 89.4 keV. The coupling is eQVzz, for the excited level's tabulated quadrupole moment Q of +231 mb (Stone, IAEA, INDC(NDS)-0833, 2021).", "The isomer shift is against Ru metal, from the density at the nucleus by a straight line that is fitted to the measured shifts of 11 sites. Four of those are complex ions, which we calculated in salts of our own choice. We haven't compared this nucleus's calculated couplings with measured ones."], "caution": "Some of these results are doubtful; see the notes after them.", "values": {"sites": {"Ru": {"isomer_shift_mm_per_s": -0.47, "quadrupole_coupling_mm_per_s": -0.12, "Vzz_1e21_V_per_m2": -1.49, "asymmetry": 0.46, "Vzz_axis": "along b"}}}, "structure": {"cell": {"a": 4.206, "b": 5.958, "c": 12.613}, "sites": [["Ru", "2a", 0, 0, 0], ["Rh", "2d", 0.5, 0, 0.5], ["Rh", "4i", 0, 0, 0.3333], ["Rh", "4j", 0.5, 0, 0.1692], ["Al", "4h", 0, 0.2536, 0.5], ["Al", "8l", 0, 0.2481, 0.1652]], "relaxed_in": "r²SCAN", "starting_structure": "a guess, made by putting other elements into another crystal's structure, and relaxing or resizing it with learned potentials"}, "ground_state": {"method": "r²SCAN", "program": "dft", "energy_above_hull_meV_per_atom": 0, "magnetic_order": "none"}, "notes_on_the_results": {"notes": ["At Ru, a coarser mesh of k-points changes the quadrupole coupling by 0.01 mm/s.", "By Löwdin's projections, Ru's d orbitals hold 7.71 electrons, and dxy + dx²−y² − (dxz + dyz)/2 − dz² is 0.00, with z along the axis of Vzz. These counts move charge from anions to cations, so they compare only between sites with like neighbours, and to about 0.03 electron. A positive imbalance makes Vzz more positive, but uneven p orbitals, which aren't counted, often outweigh it."]}, "run_times": {"this_property": ["r²SCAN single point with electric field gradients (12 atoms, 1,125 k-points): 13 s on 16 vCPUs (AMD EPYC).", "r²SCAN single point with electric field gradients (12 atoms, 540 k-points): 24 s on 4 vCPUs (AMD EPYC).", "r²SCAN single point (12 atoms, 540 k-points): 35 s on 4 vCPUs (AMD EPYC).", "Together these used 7.4 vCPU-minutes."]}}